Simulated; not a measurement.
{"formula": "Cs2AuI6Br", "space_group": "I4/mmm", "property": "electric field gradients and quadrupole couplings", "method": {"name": "r²SCAN+rVV10", "program": "dft", "known_error": "These runs use's own PAW data, which differ from the ground state's."}, "notes": ["The gradients are for atoms at rest. Vzz is the tensor's principal value of largest size. A coupling is the size of eQVzz/h, for the isotope's tabulated quadrupole moment Q (Stone, IAEA, INDC(NDS)-0833, 2021). A site's number counts its element's sites in the structure's order.", "Spin–orbit coupling is left out, which can move the gradients at and beside Au and I. In our tests it moved some heavy elements' by next to nothing, and Bi's in Bi₂Se₃ by over half.", "The remaining notes are on the crystal's structure and ground state.", "With spin–orbit coupling a gap in r²SCAN+rVV10 is usually too narrow, so it needn't be nearer the real one than the gap without."], "caution": "The crystal's structure or ground state is in some doubt; see the notes after the results.", "values": {"sites": {"Cs": {"Vzz_1e21_V_per_m2": 0.028, "asymmetry": 0.0, "isotope": "133Cs", "quadrupole_coupling_size_MHz": 0.0024, "highest_NQR_line_MHz": 0.0005}, "Au": {"Vzz_1e21_V_per_m2": 11.5, "asymmetry": 0.0, "Vzz_axis": "along c", "isotope": "197Au", "quadrupole_coupling_size_MHz": 152, "highest_NQR_line_MHz": 75.9}, "I1": {"Vzz_1e21_V_per_m2": 81.5, "asymmetry": 0.0, "isotope": "127I", "quadrupole_coupling_size_MHz": 1355, "highest_NQR_line_MHz": 407}, "I2": {"Vzz_1e21_V_per_m2": 83.0, "asymmetry": 0.09, "isotope": "127I", "quadrupole_coupling_size_MHz": 1381, "highest_NQR_line_MHz": 414}, "Br": {"Vzz_1e21_V_per_m2": 75.6, "asymmetry": 0.0, "isotope": "79Br", "quadrupole_coupling_size_MHz": 564, "highest_NQR_line_MHz": 282}}}, "structure": {"cell": {"a": 8.476, "c": 12.018}, "sites": [["Cs", "4d", 0, 0.5, 0.25], ["Au", "2a", 0, 0, 0], ["I", "4e", 0, 0, 0.2695], ["I", "8h", 0.2221, 0.2221, 0], ["Br", "2b", 0, 0, 0.5]], "relaxed_in": "r²SCAN+rVV10", "starting_structure": "a calculated one from the Alexandria database"}, "ground_state": {"method": "r²SCAN+rVV10", "program": "dft", "energy_above_hull_meV_per_atom": 46, "magnetic_order": "none"}, "notes_on_the_results": {"notes": ["By Löwdin's projections in the DFT code, Au's d orbitals hold 9.50 electrons, and dxy + dx²−y² − (dxz + dyz)/2 − dz² is −0.31, with z along the axis of Vzz. These counts move charge from anions to cations, so they compare only between sites with like neighbours, and to about 0.03 electron. A positive imbalance makes Vzz more positive, but uneven p orbitals, which aren't counted, often outweigh it.", "The gradient at Au is less sure than the known error says. Those of linear gold(I) were 11 to 38% too small, and those of square-planar gold(III) up to 1.9 mm/s off, most of all where the measured one is near zero.", "The remaining notes are on the crystal's structure and ground state.", "In our tests on compounds of Rh, Ir, Pd, Pt or Au with oxygen or a halogen, so narrow a gap in r²SCAN+rVV10 was typically 45 to 65% narrower than HSE06's, which may itself be too wide."]}, "run_times": {"this_property": ["r²SCAN+rVV10 single point with electric field gradients (10 atoms, 5×5×5 k-mesh): 13 s on 4 vCPUs (Intel Xeon).", "r²SCAN+rVV10 single point (10 atoms, 5×5×5 k-mesh): 28 s on 4 vCPUs (Intel Xeon).", "Together these used 2.7 vCPU-minutes."]}}